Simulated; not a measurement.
{"step": "CH3* → CH2* + H*", "face": "C54-TiSi₂(131)", "about": "Part of a network of reactions for the thermal atomic layer deposition of TiSi2 on itself. The slab was cut from the crystal at rev-vdW-DF2's lattice (a = 4.805, b = 8.267, c = 8.541 Å), and is 7.5 Å thick, with its lowest 50% of atoms held and Si and Ti outermost. In rev-vdW-DF2 its surface energy is 10% above that of the lowest face that was tried, (111), at chemical potentials midway between those of the film's equilibria with its two neighbouring solids. In rev-vdW-DF2's tests of this slab with Cl, CO and an adatom, a finer k-mesh than the energies' moved an energy of adsorption by up to 0.01 eV (0.8%), a wider cell (where the site was the same) by 0.008 eV (0.5%), and more held layers by 0.01 eV (0.7%), where the percentages are of those energies' mean size. By rev-vdW-DF2's static energies this ending would take up more Si even at the film's Si-poor limit, so a lone fragment here binds to a face that would probably be partly covered. The film is taken to be this form of the crystal, though it may grow in another, or be amorphous.", "method": "Plane-wave PAW DFT in our DFT code. rev-vdW-DF2 made the structures and vibrations, from starts that learned potentials proposed, and r²SCAN+rVV10, optB88-vdW and RPBE are single points on those structures. optB88-vdW is close kin to rev-vdW-DF2, so their agreement shows little, and RPBE has no dispersion, so it binds large fragments too weakly. A star marks what is adsorbed. Each fragment is alone in its cell on a clean face, where a film that grows is crowded and rough. Energies are electronic, with no zero-point energy unless they say so. The slab is Ti24Si48, with its lowest 36 atoms held, in a cell of 1.11 nm² by 22.5 Å, with a dipole correction. Its k-mesh is 2×2 shifted for structures and 3×3 shifted for energies, which are extrapolated from a Gaussian smearing of 0.2 eV. Each energy had a search for lower electronic states. rev-vdW-DF2's also tested for a magnet, and the other methods have spin only where it found one. Wavenumbers are with the slab held still, so by the reduced mass the stretch of a bond to one of its atoms is too low, by up to about half where that atom is much the lighter. Reactants and products are each at their lowest found, and apart, from runs that aren't among those timed here. Atoms count as bonded within 1.22 times the sum of their covalent radii plus 0.1 Å, and hollows of different stacking aren't told apart.", "search": "The learned potential PET-MAD began 18 scans and 40 guesses with the bonds half made, and refined the lowest, which it also tried at 24 other places. Another learned potential climbed from 32 copies of the lowest tops. DFT tried 3 of the lowest paths, and a lower one may exist. Moves between sites and conformers are taken to be faster than the step. One calculator jumped between all these structures, which is the likely cause of any warning on its trajectory's energy.", "known_errors": ["Against 15 barriers of small molecules on Ru, Rh, Ir and NiAl, derived from measurements (three are those of functionals that match molecular beams, one of them RPBE), the mean absolute error was 0.41 eV (46% of the mean size) in rev-vdW-DF2, 0.50 (55%) in r²SCAN+rVV10, 0.35 (39%) in optB88-vdW and 0.16 (18%) in RPBE. On average rev-vdW-DF2 put the 7 from the gas 0.56 eV (77%) too low, the 5 splittings on the surface 0.29 eV (31%) too low and the 3 recombinations 0.28 eV (22%) too high. In rev-vdW-DF2, 29 differences between them of over 0.2 eV (0.87 on average) were 58% off, and 86% had the right sign. So rev-vdW-DF2 missed our pass mark (0.2 eV and 25%, with differences under 50% off and 85% right in sign). RPBE met it. Trends between faces are barely tested. No measured case had a halogen, a precursor or a large ligand, or was on Mo or a silicide.", "A random 162 steps were searched again on PET-MAD alone, about three times as hard and from another seed. In rev-vdW-DF2 its top was over 0.1 eV lower (about 14% of a typical barrier) in 24, and that much higher in 11. Only 10 of the lower ones were converged saddles that lead to the products, and those were at most 0.5 eV lower.", "As a test of the program alone, VASP made r²SCAN+rVV10 single points on the same structures for 1099 steps of smaller fragments without spin. Its barriers differed from our DFT code's by a mean 0.004 eV (0.6% of their mean size), and by at most 0.03."], "outcome": "The top is a saddle that was converged on DFT's forces, with a negative curvature along its mode. DFT relaxations from its two sides gave the structures before and after it. Those could stop at 0.05 eV/Å, so either may be a shelf and no true minimum.", "top_above_the_reactants_eV": {"rev-vdW-DF2": 0.8, "r²SCAN+rVV10": 0.84, "optB88-vdW": 0.83, "RPBE": 0.89, "range": "0.09 eV, 11% of their mean size (0.04 eV without RPBE)"}, "reaction_energy_eV": {"rev-vdW-DF2": 0.02, "r²SCAN+rVV10": 0.04, "optB88-vdW": 0.06, "RPBE": 0.19, "range": "0.17 eV, of values near zero (0.04 eV without RPBE)", "signs": "too near zero to tell"}, "rates": {"about": "By transition-state theory, at kT/h over the highest in free energy of the top and the two sides, with no tunnelling, diffusion or count of equivalent paths. Where two fragments meet, a constant is per site, and is to be multiplied by both coverages. The adsorbate's atoms vibrate harmonically on a rigid slab, with imaginary modes and those under 50 cm⁻¹ raised to that, which understates the entropy of what is loosely bound.", "°C": [200, 300, 400], "forward": {"rev-vdW-DF2_zero_point_change_to_the_top_eV": -0.14, "rev-vdW-DF2_prefactor_over_the_top_at_300_°C_per_s": "2.9e+12", "log10_rate_constant_per_s": {"rev-vdW-DF2": [5.5, 6.7, 7.6], "r²SCAN+rVV10": [5.0, 6.3, 7.3], "optB88-vdW": [5.1, 6.4, 7.4], "RPBE": [4.5, 5.9, 6.9], "range": [1.0, 0.8, 0.7], "range_without_RPBE": [0.5, 0.4, 0.3]}}, "backward": {"rev-vdW-DF2_zero_point_change_to_the_top_eV": 0.01, "rev-vdW-DF2_prefactor_over_the_top_at_300_°C_per_s": "6.8e+12", "log10_rate_constant_per_s": {"rev-vdW-DF2": [4.4, 5.9, 6.9], "r²SCAN+rVV10": [4.1, 5.7, 6.7], "optB88-vdW": [4.5, 5.9, 7.0], "RPBE": [5.2, 6.6, 7.5], "range": [1.1, 0.9, 0.8], "range_without_RPBE": [0.4, 0.2, 0.3]}}}, "in_rev-vdW-DF2": {"apart": {"CH3*": "C to 1 Si", "CH2*": "C to 1 Si and 2 Ti; H to 1 Ti", "H*": "H to 2 Ti"}, "along_the_path": {"before": {"eV_against_the_top_on_the_structures_mesh": -0.8, "parting_C1–H3_Å": 1.13, "bonded": "C to 1 Si; H to 1 Ti"}, "top": {"eV_against_the_top_on_the_structures_mesh": 0.0, "parting_C1–H3_Å": 1.67, "bonded": "C to 1 Si and 1 Ti; H to 1 Si and 1 Ti"}, "after": {"eV_against_the_top_on_the_structures_mesh": -0.53, "parting_C1–H3_Å": 2.81, "bonded": "C to 1 Si and 1 Ti; H to 2 Ti"}}, "at_the_top": {"bonds_to_the_slab_Å": {"C1–Si(s)": [1.87], "C1–Ti(s)": [2.33], "H3–Si(s)": [1.72], "H3–Ti(s)": [1.83]}, "own_bonds_Å": {"C1–H2": 1.1, "C1–H4": 1.11}, "bader_charge_e": -1.31, "bader_charges_e": {"C1": -1.0, "H2": 0.03, "H3": -0.36, "H4": 0.03}, "work_function_eV": {"clean": 4.38, "with_it": 4.33}, "d_band_centre_of_the_bonded_atoms_when_clean_eV": 0.95, "largest_move_of_a_slab_atom_Å": 0.18, "wavenumbers_cm-1": "624i 246 315 555 670 713 742 935 1301 1409 2908 3019", "structure_Å": "C1 0.00 0.00 1.51; H2 -0.60 -0.70 2.11; H3 0.45 -1.44 0.79; H4 0.53 0.72 2.16; Si(s) -0.87 0.83 0.08; Ti(s) 1.69 -0.37 -0.04; Si(s) 0.23 -2.42 -0.61"}}, "run_times": ["a search for a fragment's poses with the learned potential PET-MAD (76 atoms): 171 s on 16 vCPUs (AMD EPYC).", "a search for a step's saddles with the learned potential PET-MAD (76 atoms): 828 s on 16 vCPUs (AMD EPYC).", "rev-vdW-DF2 search for a saddle and its ends in our DFT code, with the learned potential PET-MAD choosing the steps (76 atoms): 697 s on 16 vCPUs (AMD EPYC).", "rev-vdW-DF2 relaxation of a slab in our DFT code (72 atoms): 31 s on 16 vCPUs (AMD EPYC).", "rev-vdW-DF2 single point on a slab in our DFT code, with a search for lower electronic states, 3 runs (72 to 76 atoms): 17 to 180 s each on 16 vCPUs (AMD EPYC, Intel Xeon).", "r²SCAN+rVV10 single point on a slab in our DFT code, with a search for lower electronic states, 2 runs (72 to 76 atoms): 97 to 124 s each on 16 vCPUs (AMD EPYC).", "optB88-vdW single point on a slab in our DFT code, with a search for lower electronic states, 2 runs (72 to 76 atoms): 41 to 44 s each on 16 vCPUs (AMD EPYC).", "RPBE single point on a slab in our DFT code, with a search for lower electronic states, 2 runs (72 to 76 atoms): 38 to 45 s each on 16 vCPUs (Intel Xeon).", "searches for saddles and their ends with a learned potential, and not DFT (76 atoms): 16 s on one shared H100.", "rev-vdW-DF2 force constants of an adsorbate by finite differences in our DFT code (76 atoms): 362 s on 16 vCPUs (Intel Xeon)."]}